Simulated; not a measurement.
{"formula": "FeNi2Pt9", "space_group": "P4/mmm", "property": "magnetocrystalline anisotropy and orbital moments", "method": {"name": "r²SCAN with spin–orbit coupling, in the projected form, by second variation, summed by tetrahedra", "program": "dft", "known_error": "On 20 ferromagnetic metals in our tests, given their measured structures and orders, it had the measured easy direction for 16 and the anisotropy constant within a factor of two for 10, but another order can reverse its sign. r²SCAN has no unique form for spins that can tilt. On 60 random magnets with small cells, in the DFT code but with smearing, older PAW data and coarser k-meshes, the spin–orbit part in its multicollinear form, which we trust less, differed from the projected form's by a median of 21%, and had the other sign for 6. In the projected form, second variation came within 10% of self-consistent runs for 56 of the 58 of those that had both."}, "notes": ["With so heavy an element, second variation can be a third off a self-consistent result.", "The anisotropy is for 0 K, and includes the dipolar energy. We haven't tested the orbital moments against measurements.", "An element's sites are numbered as they come in the structure.", "The remaining notes are on the crystal's structure and ground state.", "r²SCAN puts the magnetic metals Cr, Fe and Co too low in energy beside many of their compounds, so one that has been made can seem unstable, most of all where that element is among its competing phases.", "r²SCAN can give a metal moments that are too large, or that the real one lacks, and can choose the wrong order."], "values": {"anisotropy_constant_MJ_per_m3": -1.47, "anisotropy_energy_meV_per_magnetic_atom": -0.53, "easy_plane_at_right_angles_to": "c", "direction_is_clear_of_the_k_point_error": true, "field_that_turns_it_out_of_the_plane_T": 6.5, "spin_magnetisation_T": 0.57, "orbital_moments_μB": {"spins along c": {"Fe": 0.093, "Ni": 0.006, "Pt1": 0.067, "Pt2": 0.074, "Pt3": 0.091, "Pt4": 0.067}, "spins along a": {"Fe": 0.077, "Ni": -0.005, "Pt1": 0.062, "Pt2": 0.09, "Pt3": 0.073, "Pt4": 0.076}}}, "structure": {"cell": {"a": 3.865, "c": 11.579}, "sites": [["Fe", "1a", 0, 0, 0], ["Ni", "2g", 0, 0, 0.3371], ["Pt", "1c", 0.5, 0.5, 0], ["Pt", "2e", 0, 0.5, 0.5], ["Pt", "2h", 0.5, 0.5, 0.3332], ["Pt", "4i", 0, 0.5, 0.1667]], "relaxed_in": "r²SCAN", "starting_structure": "a calculated one from the Alexandria database"}, "ground_state": {"method": "r²SCAN", "program": "dft", "energy_above_hull_meV_per_atom": 20, "magnetic_order": "ferromagnetic"}, "notes_on_the_results": {"notes": ["Spin–orbit coupling is added to the collinear state by second variation. In r²SCAN the spin moments within atomic spheres are Fe 3.56, Ni 1.05, Pt1 0.37, Pt2 0.30, Pt3 0.33, Pt4 0.36 μB. The magnetic atoms are taken to be those of Fe and Ni.", "The spins lie in the plane at right angles to c. Along c they cost 0.53 meV per magnetic atom more, so K = −1.47 MJ/m³, to within about 0.09 from the k-points and how they are summed.", "In meV per magnetic atom, the energy along a less that along c is made of −0.51 from spin–orbit coupling in second variation with smearing, −0.01 from removing the smearing and −0.01 from the dipolar fields between the atoms (without a sample's shape). Half the change in each element's spin–orbit energy is Fe +0.05, Ni +0.06, Pt −0.53. That splits what two elements cause together equally between them, and would add up to the first part if second order were exact.", "Orbital moments are means over a site's atoms, projected on orthogonalised (Löwdin) atomic orbitals, in second variation, and positive where parallel to the atom's spin.", "As a magnet it has no easy axis, and so no magnetic hardness.", "The dipolar part is summed over the spin density of the run without spin–orbit coupling. It leaves out each atom's field on itself, taking an atom to be all the points that lie nearest to it.", "In its projected form, r²SCAN sees the spin density only along the direction that is being tested, so a tilt of the spins away from that direction has no exchange field.", "By the DFT code's own check, the state without spin–orbit coupling may be unstable. No lower one was sought, and it could have another anisotropy.", "The finest k-mesh has 7,776 points. The directions' energies are summed on it by tetrahedra, which have no smearing but converge more slowly with the k-mesh. The density, the spin and orbital moments and the elements' shares have a Gaussian smearing of 0.1 eV. The PAW data and the cutoff, of 627 eV, are the defaults of the DFT code."]}, "run_times": {"this_property": ["r²SCAN single point (12 atoms, 288 k-points, spin-polarised): 68 s on 8 vCPUs (Intel Xeon).", "NumPy and SciPy, dipolar sum over the spin density: 12 s on 8 vCPUs (Intel Xeon).", "r²SCAN single point with force-theorem magnetic anisotropy, continued from the converged state, 2 runs (12 atoms, 288 k-points, spin-polarised): 9.1 min (2,304-point k-mesh for the non-self-consistent bands) and 20 min (7,776-point k-mesh for the non-self-consistent bands) on 8 vCPUs (Intel Xeon).", "Together these used 4.1 vCPU-hours."]}}